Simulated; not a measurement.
{"formula": "C6H14Cl6N2Pt", "space_group": "R-3m", "property": "relaxed structure and formation energy", "method": {"name": "r²SCAN+rVV10", "program": "dft", "known_error": "On molecular and organic crystals with hydrogen in our tests, none with a Hubbard U, it put 14 formation energies 0.1 eV per atom below their measured enthalpies, and made volumes 5% too small, on average. Its competing phases and elements may have used any of our builds. Put on one zero, their energies agreed within 0.13 meV per atom in nine of ten, but about one magnetic run in fifty ended in another state."}, "notes": ["The values with spin–orbit coupling rest on a further run, with no atom moved. All the others leave it out.", "The hull is built from a list of measured and predicted phases of these elements, in the same method. Most of those were relaxed by a learned potential and then loosely by DFT, which in a few left the potential's cell as it was.", "In our tests the cohesive energies of 22 transition metals missed by 0.4 eV per atom on average, and a compound carries its elements' errors in proportion.", "The formation energy leaves out zero-point energy, which matters with so much hydrogen, and in our tests those of compounds rich in N–H bonds lay 0.06 to 0.19 eV per atom below their measured enthalpies.", "The cohesive energy is relative to free atoms, and not to free molecules.", "An organic compound can lie far above the hull and still keep, since its bonds change only over high barriers.", "The groups are judged by their atoms' distances, and leave out bonds to metals.", "A label such as N1 counts that element's sites, in the structure's order.", "The formation energy is relative to N₂ molecules, H₂ molecules, fcc Pt, graphite and Cl₂ molecules.", "In a crystal of molecules, the gap in r²SCAN+rVV10 was typically 35 to 45% narrower than by G₀W₀ in our tests.", "With spin–orbit coupling a gap in r²SCAN+rVV10 is usually too narrow, so it needn't be nearer the real one than the gap without."], "values": {"formation_energy_eV_per_atom": -0.381, "energy_above_hull_meV_per_atom": 128, "cohesive_energy_eV_per_atom": 3.92, "band_gap_eV": 2.24, "gap_is_direct": true, "least_direct_gap_eV": 2.24, "density_g_per_cm3": 2.74, "volume_Å3_per_atom": 10.9, "magnetic_order": "none", "formation_energy_with_spin_orbit_eV_per_atom": -0.383, "band_gap_with_spin_orbit_eV": 2.09, "least_direct_gap_with_spin_orbit_eV": 2.09, "covalent_groups_of_non_metals_per_formula_unit": {"C6H14N2": 1}, "dimensions_of_bonding": 0, "is_polar": false, "nearest_neighbours_Å": {"N–H": 1.03, "H–C": 1.09, "Pt–Cl": 2.33}, "neighbours": {"N1 and N2": "1 H at 1.03 Å and 3 C at 1.49 to 1.50 Å", "H1": "1 N at 1.03 Å, facing 3 Cl at 2.48 Å (N–H···Cl 130°)", "H2": "1 N at 1.03 Å, facing 3 Cl at 2.52 Å (N–H···Cl 132°)", "H3 and H4": "1 C at 1.09 Å", "Pt1 and Pt2": "6 Cl at 2.33 Å [PtCl₆ octahedron]", "C1 and C2": "2 H at 1.09 Å (108 to 111° apart), 1 N at 1.49 to 1.50 Å and 1 C at 1.53 Å (N–C–C 108°)", "Cl1 and Cl2": "1 Pt at 2.33 Å"}, "lowest_mixture_of_other_formulas": [{"formula": "(NH4)2PtCl6", "space_group": "P2_1/c", "share_of_atoms": 0.586, "formation_energy_eV_per_atom": -0.754, "structure_is_by_analogy": true}, {"formula": "CH4", "space_group": "I-43m", "share_of_atoms": 0.259, "formation_energy_eV_per_atom": -0.258, "structure_is_from": "the Materials Project"}, {"formula": "C", "share_of_atoms": 0.155}], "energy_above_that_mixture_meV_per_atom": 128}, "structure": {"cell": {"a": 10.186, "c": 21.113}, "sites": [["N", "6c", 0, 0, 0.1894], ["N", "6c", 0, 0, 0.3068], ["H", "6c", 0, 0, 0.1405], ["H", "6c", 0, 0, 0.3556], ["H", "36i", 0.0216, 0.2163, 0.6961], ["H", "36i", 0.0193, 0.2141, 0.8074], ["Pt", "3a", 0, 0, 0], ["Pt", "3b", 0, 0, 0.5], ["C", "18h", 0.0804, 0.9196, 0.7882], ["C", "18h", 0.0805, 0.9195, 0.7157], ["Cl", "18h", 0.1074, 0.8926, 0.0645], ["Cl", "18h", 0.1068, 0.8932, 0.4352]], "relaxed_in": "r²SCAN+rVV10", "before_relaxation": {"source": "a measured one from the Crystallography Open Database", "space_group": "R-3m", "cell": {"a": 10.366, "c": 21.304}, "sites": [["N", "6c", 0, 0, 0.1913], ["N", "6c", 0, 0, 0.3072], ["H", "6c", 0, 0, 0.1491], ["H", "6c", 0, 0, 0.3494], ["H", "36i", 0.0289, 0.2081, 0.6995], ["H", "36i", 0.029, 0.208, 0.8018], ["Pt", "3a", 0, 0, 0], ["Pt", "3b", 0, 0, 0.5], ["C", "18h", 0.0783, 0.9217, 0.7867], ["C", "18h", 0.0786, 0.9214, 0.7151], ["Cl", "18h", 0.1043, 0.8957, 0.0637], ["Cl", "18h", 0.1048, 0.8952, 0.4364]]}}, "measured": ["Measured at 298 K: a = 10.366 Å and c = 21.304 Å (Inorganic Chemistry, 1998; COD 4323026). The relaxed volume is 4.3% smaller. In the measured cell, the relaxed fractional coordinates put every atom but H within 0.06 Å of its measured place, and every H within 0.19 Å. A measured place of H is often rough, above all where it was found with X-rays, which hardly see H and put it too near the atom that it is bonded to."], "notes_on_the_results": {"notes": ["DFT reaches this structure both by itself and after a learned potential has taken the relaxation's first steps. No distortion of lower symmetry was looked for, except any that an order of spins or orbitals brings, so the crystal may be unstable against one.", "The strongest bonds, judged by their lengths, form separate C₆H₁₄N₂ and PtCl₆ groups, and the shortest contact between those is H–H at 2.37 Å. That joins two of one kind of part, and not parts of different kinds. Between atoms other than H it is N–Cl at 3.25 Å.", "No other structure of this formula was found to lie lower.", "No moments survive from a start with parallel spins.", "The band gap is direct, at the zone-boundary point k = (0, 0.5, 1). Here k is in the reciprocal axes of the conventional cell."]}, "run_times": {"relaxation_and_ground_state": ["The learned potential PET-MAD, first guess at the structure, which DFT may not use (58 atoms): 19 s on 4 vCPUs (AMD EPYC).", "r²SCAN+rVV10 single point, 3 runs (58 atoms): from 5 s (16 k-points) to 17 s (3×3×3 k-mesh, spin-polarised) on 16 vCPUs, summing to 35 s.", "r²SCAN+rVV10 relaxation, 4 runs (58 atoms): from 14 s (16 k-points, 7 steps) to 16 s (16 k-points, 3 steps) on 16 vCPUs, summing to 60 s.", "r²SCAN+rVV10 single point with band energies, 2 runs (58 atoms, 3×3×3 k-mesh): 10 s (bands at 24 k-points) and 18 s (bands at 5 k-points) on 16 vCPUs.", "r²SCAN+rVV10+SOC single point with band energies, 2 runs (58 atoms, 16 k-points): 14 s (with a search for the band edges over many further k-points) and 33 s (bands at 7 k-points) on 16 vCPUs.", "Together these used 47 vCPU-minutes."]}}